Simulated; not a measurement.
{"formula": "YNiIrSi2", "space_group": "I-4m2", "property": "relaxed structure and formation energy", "method": {"name": "r²SCAN", "program": "dft", "known_error": "On magnetic metals in our tests, it missed measured formation enthalpies by 0.08 eV per atom and volumes by 2% on average. Its competing phases and elements may have used any of our builds. Put on one zero, their energies agreed within 0.13 meV per atom in nine of ten, but about one magnetic run in fifty ended in another state."}, "notes": ["A learned potential took the relaxation's first steps, and DFT finished it. No distortion of lower symmetry was looked for, except any that an order of spins or orbitals brings, so the crystal may be unstable against one.", "The values with spin–orbit coupling rest on a further run, with no atom moved and the spins started along c. All the others leave it out.", "The hull is built from a list of measured and predicted phases of these elements, in the same method. Most of those were relaxed by a learned potential and then loosely by DFT, which in a few left the potential's cell as it was.", "In our tests the cohesive energies of 22 transition metals missed by 0.4 eV per atom on average, and a compound carries its elements' errors in proportion.", "The states at the Fermi level are averaged over about 0.1 eV.", "The formation energy is relative to hcp Y (ferromagnetic in r²SCAN, unlike the real metal; the moments lower that metal by about 40 meV per Y atom), ferromagnetic fcc Ni, fcc Ir and diamond Si.", "Our list of phases has no other structure of this formula, so none was compared."], "caution": "Some of these results are doubtful; see the notes after them.", "values": {"formation_energy_eV_per_atom": -0.991, "energy_above_hull_meV_per_atom": 35, "cohesive_energy_eV_per_atom": 6.04, "band_gap_eV": 0.0, "states_at_fermi_level_per_eV_per_atom": 0.34, "unenhanced_sommerfeld_coefficient_mJ_per_K2_per_mol_of_atoms": 0.8, "density_g_per_cm3": 8.39, "volume_Å3_per_atom": 15.67, "magnetic_order": "antiferromagnetic", "kind_of_order_is_decided_in_this_method": true, "net_moment_μB_per_formula_unit": 0.0, "formation_energy_with_spin_orbit_eV_per_atom": -0.985, "band_gap_with_spin_orbit_eV": 0.0, "states_at_fermi_level_with_spin_orbit_per_eV_per_atom": 0.36, "dimensions_of_bonding": 3, "is_polar": false, "nearest_neighbours_Å": {"Ir–Si": 2.36, "Ni–Si": 2.36, "Y–Si": 3.06}, "neighbours": {"Y": "8 Si at 3.06 Å, 4 Ni at 3.18 Å and 4 Ir at 3.18 Å", "Ni": "4 Si at 2.36 Å, 4 Ir at 2.81 Å and 4 Y at 3.18 Å", "Ir": "4 Si at 2.36 Å, 4 Ni at 2.81 Å and 4 Y at 3.18 Å", "Si": "2 Ni at 2.36 Å, 2 Ir at 2.36 Å, 1 Si at 2.42 Å and 4 Y at 3.06 Å"}, "shortest_distances_of_other_pairs_Å": {"Y–Y": 3.97, "Ni–Ni": 3.97, "Ir–Ir": 3.97}, "lowest_mixture_of_other_formulas": [{"formula": "Y2Ni3IrSi4", "space_group": "P-4m2", "share_of_atoms": 0.667, "formation_energy_eV_per_atom": -0.951, "structure_is_from": "Alexandria"}, {"formula": "YIr2Si2", "space_group": "I4/mmm", "share_of_atoms": 0.333, "formation_energy_eV_per_atom": -1.175, "structure_is_from": "the Materials Project"}], "energy_above_that_mixture_meV_per_atom": 35}, "structure": {"cell": {"a": 3.975, "c": 9.921}, "sites": [["Y", "2a", 0, 0, 0], ["Ni", "2c", 0, 0.5, 0.25], ["Ir", "2d", 0, 0.5, 0.75], ["Si", "4e", 0, 0, 0.3782]], "relaxed_in": "r²SCAN", "before_relaxation": {"source": "a calculated one from the Open Quantum Materials Database", "space_group": "I-4m2", "cell": {"a": 3.983, "c": 9.931}, "sites": [["Y", "2a", 0, 0, 0], ["Ni", "2c", 0, 0.5, 0.25], ["Ir", "2d", 0, 0.5, 0.75], ["Si", "4e", 0, 0, 0.3793]]}}, "notes_on_the_results": {"notes": ["DFT often gives a metal weak moments that the real one lacks, so this one's may not be real."]}, "run_times": {"relaxation_and_ground_state": ["The learned potential PET-OMat, first guess at the structure, which DFT may not use (5 atoms): 8 s on 4 vCPUs (AMD EPYC).", "r²SCAN single point, 10 runs: from 7 s (5 atoms, 400 k-points, light settings) to 29 s (5 atoms, 1,200 k-points, spin-polarised) on 4 vCPUs (AMD EPYC), summing to 2.8 min.", "r²SCAN single point, 2 runs (spin-polarised): 16 s (10 atoms, 600 k-points) and 28 s (20 atoms, 128 k-points, light settings) on 16 vCPUs (AMD EPYC).", "r²SCAN relaxation (5 atoms, 512 k-points, spin-polarised, 6 steps): 30 s on 4 vCPUs (AMD EPYC).", "r²SCAN single point (10 atoms, 288 k-points, spin-polarised, light settings): 26 s on 16 vCPUs (AMD EPYC).", "r²SCAN single point with band energies (10 atoms, 600 k-points, bands at 149 k-points, spin-polarised): 30 s on 16 vCPUs (AMD EPYC).", "r²SCAN single point with density of states (10 atoms, 150 k-points, 1,200-point k-mesh for the density of states, spin-polarised): 19 s on 16 vCPUs (AMD EPYC).", "r²SCAN+SOC single point with density of states (10 atoms, 150 k-points, 1,200-point k-mesh for the density of states): 31 s on 16 vCPUs (AMD EPYC).", "Together these used 54 vCPU-minutes."]}}